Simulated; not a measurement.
{"formula": "Rb2NpIr3O12", "space_group": "R-3m", "property": "relaxed structure and formation energy", "method": {"name": "r²SCAN", "program": "dft", "known_error": "On compounds of Pa to Cm in our tests, with or without rVV10, it missed over 50 measured formation enthalpies by 0.07 to 0.08 eV per atom and 147 volumes by 2.2% on average."}, "notes": ["A learned potential took the relaxation's first steps, and DFT finished it. No distortion of lower symmetry was looked for, except any that an order of spins or orbitals brings, so the crystal may be unstable against one.", "The values with spin–orbit coupling rest on a further run, with no atom moved and the spins started along c. All the others leave it out. With Pa to Cm we haven't tested the coupling's effect on the formation energy against measurement, and it can differ much between functionals and between programs.", "The hull is built from a list of measured and predicted phases of these elements, in the same method. Most of those were relaxed by a learned potential and then loosely by DFT, which in a few left the potential's cell as it was.", "In our tests the cohesive energies of 22 transition metals missed by 0.4 eV per atom on average, and a compound carries its elements' errors in proportion.", "In our tests the cohesive energies of Th to Cm missed by up to 1 eV per atom.", "The states at the Fermi level are averaged over about 0.1 eV.", "A label such as O1 counts that element's sites, in the structure's order.", "The formation energy is relative to bcc Rb, α-Np, fcc Ir and O₂ molecules.", "Our list of phases has no other structure of this formula, so none was compared.", "A partly filled 5f shell has several states in r²SCAN, and a calculation can end in one that is up to 0.1 eV per atom above the lowest, with another gap and another ranking of the magnetic orders.", "The moments on neptunium are the spins alone, without the orbital moment, which opposes the spin and is usually as large or larger. The real moments on neptunium, and their order, may be quite different, or they may vanish.", "Neptunium has no stable isotope, so this crystal is radioactive.", "r²SCAN puts the filled 5f levels of neptunium too high and the empty ones too low, which can close a gap, and then makes its magnetic order unreliable.", "Without a U, r²SCAN can turn an insulating oxide or halide with moments into a metal.", "The magnetic orders were compared without spin–orbit coupling, which is strong on Ir, and can change which is lowest.", "r²SCAN can give a metal moments that are too large, or that the real one lacks, and can choose the wrong order."], "caution": "Some of these results are doubtful; see the notes after them.", "structure": {"cell": {"a": 7.148, "c": 18.499}, "sites": [["Rb", "6c", 0, 0, 0.3844], ["Np", "3a", 0, 0, 0], ["Ir", "9d", 0.5, 0, 0.5], ["O", "18h", 0.1309, 0.8691, 0.182], ["O", "18h", 0.1371, 0.8629, 0.9372]], "relaxed_in": "r²SCAN", "before_relaxation": {"source": "a calculated one from the Alexandria database", "space_group": "R-3m", "cell": {"a": 7.244, "c": 18.653}, "sites": [["Rb", "6c", 0, 0, 0.385], ["Np", "3a", 0, 0, 0], ["Ir", "9d", 0.5, 0, 0.5], ["O", "18h", 0.1308, 0.8692, 0.1837], ["O", "18h", 0.1335, 0.8665, 0.9378]]}}, "values": {"formation_energy_eV_per_atom": -1.525, "energy_above_hull_meV_per_atom": 22, "cohesive_energy_eV_per_atom": 4.93, "band_gap_eV": 0.0, "states_at_fermi_level_per_eV_per_atom": 0.26, "unenhanced_sommerfeld_coefficient_mJ_per_K2_per_mol_of_atoms": 0.62, "density_g_per_cm3": 7.16, "volume_Å3_per_atom": 15.16, "magnetic_order": "ferrimagnetic", "kind_of_order_is_decided_in_this_method": false, "net_moment_μB_per_formula_unit": 0.49, "formation_energy_with_spin_orbit_eV_per_atom": -1.564, "band_gap_with_spin_orbit_eV": 0.0, "states_at_fermi_level_with_spin_orbit_per_eV_per_atom": 0.4, "dimensions_of_bonding": 3, "is_polar": false, "nearest_neighbours_Å": {"Ir–O": 1.9, "Np–O": 2.06, "Rb–O": 3.12}, "neighbours": {"Rb": "15 O at 3.12 to 3.60 Å [3 more O at 4.08 Å]", "Np": "6 O at 2.06 Å [NpO₆ octahedron]", "Ir": "6 O (4 at 1.90 and 2 at 1.96 Å) [IrO₆ octahedron, angles 85 to 95°]", "O1": "2 Ir at 1.90 Å (140° apart) and 2 Rb at 3.12 and 3.49 Å", "O2": "1 Ir at 1.96 Å, 1 Np at 2.06 Å and 3 Rb (1 at 3.22 and 2 at 3.60 Å)"}, "shortest_distances_of_other_pairs_Å": {"Ir–Ir": 3.57, "Np–Ir": 3.71}, "lowest_mixture_of_other_formulas": [{"formula": "RbIr2O6", "space_group": "Fd-3m", "share_of_atoms": 0.5, "formation_energy_eV_per_atom": -1.016, "structure_is_from": "OQMD"}, {"formula": "Rb2Np2O7", "space_group": "Imma", "share_of_atoms": 0.306, "formation_energy_eV_per_atom": -2.879, "structure_is_by_analogy": true}, {"formula": "IrO2", "space_group": "P4_2/mnm", "share_of_atoms": 0.167, "formation_energy_eV_per_atom": -0.949, "structure_is_from": "the Materials Project"}, {"formula": "O2", "space_group": "C2/m", "share_of_atoms": 0.028, "formation_energy_eV_per_atom": -0.028, "structure_is_from": "the Materials Project"}], "energy_above_that_mixture_meV_per_atom": 22}, "notes_on_the_results": {"notes": ["Through its 6 O, Np shares corners with 6 Ir. Through its 6 O, Ir shares corners with 2 Np and 4 Ir (Ir–O–Ir 140°). That count leaves out Rb.", "The magnetic order is undecided, since the orders that were compared may have ended in different structures or states.", "In its magnetic order, a distortion strains the crystal by up to 0.3% and shifts atoms by up to 0.04 Å, which is averaged out in the structure that is given."]}, "run_times": {"relaxation_and_ground_state": ["The learned potential PET-OMat, first guess at the structure, which DFT may not use (18 atoms): 6 s on 4 vCPUs (AMD EPYC).", "r²SCAN single point, 5 runs (18 atoms): from 22 s (100 k-points, light settings) to 63 s (100 k-points, spin-polarised, light settings) on 4 vCPUs, summing to 3.4 min.", "r²SCAN single point, 25 runs (spin-polarised): from 12 s (18 atoms, 128 k-points, light settings) to 6.7 min (36 atoms, 64 k-points, light settings) on 16 vCPUs, summing to 38 min.", "r²SCAN relaxation, 4 runs (18 atoms, 162 k-points, 6 steps): from 33 s to 4.8 min (spin-polarised) on 16 vCPUs, summing to 9.9 min.", "r²SCAN single point with band energies (18 atoms, 7×7×7 k-mesh, bands at 239 k-points, spin-polarised): 1.9 min on 16 vCPUs (AMD EPYC).", "r²SCAN single point with density of states (18 atoms, 4×4×4 k-mesh, 8×8×8 k-mesh for the density of states, spin-polarised): 41 s on 16 vCPUs (Intel Xeon).", "r²SCAN+SOC single point with density of states (18 atoms, 4×4×4 k-mesh, 8×8×8 k-mesh for the density of states): 7.0 min on 16 vCPUs (Intel Xeon).", "Together these used 16 vCPU-hours."]}}